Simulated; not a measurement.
{"step": "N2H4* → 2 NH2*", "covered_by": "(Cp)*, 3 in the cell, or 1.9 a nm²", "abbreviations": {"Cp": "cyclopentadienyl, C5H5"}, "face": "Ir(111)", "about": "Part of a network of reactions for the thermal atomic layer deposition of Ir on itself. The slab was cut from the crystal at rev-vdW-DF2's lattice (a = 3.859 Å), and is 11.1 Å thick, with its lowest 67% of atoms held. In rev-vdW-DF2's tests of this slab with Cl, CO and an adatom, a finer k-mesh than the energies' moved an energy of adsorption by up to 0.02 eV (1.0%), a wider cell (where the site was the same) by 0.05 eV (2.3%), and more held layers by 0.06 eV (2.9%), where the percentages are of those energies' mean size.", "method": "Plane-wave PAW DFT in our DFT code. rev-vdW-DF2 made the structures and vibrations, from starts that learned potentials proposed, and r²SCAN+rVV10, optB88-vdW and RPBE are single points on those structures. optB88-vdW is close kin to rev-vdW-DF2, so their agreement shows little. RPBE has no dispersion, so it binds large fragments too weakly, to the slab and to each other. A star marks what is adsorbed. Energies are electronic, with no zero-point energy unless they say so. PET-MAD ran with D3 dispersion. The slab is Ir150, with its lowest 100 atoms held, in a cell of 1.61 nm² by 27.5 Å, with a dipole correction. Its k-mesh is 2×2 shifted for structures and 3×3 shifted for energies, which are extrapolated from a Gaussian smearing of 0.2 eV. Each energy had a search for lower electronic states. rev-vdW-DF2's also tested for a magnet, and the other methods have spin only where it found one. In a bond or a structure the slab's atoms are marked (s) and the layer's (l), and z is from the slab's highest atom under the layer alone. Atoms count as bonded within 1.22 times the sum of their covalent radii plus 0.1 Å, and hollows of different stacking aren't told apart. Wavenumbers are with the slab held still, so by the reduced mass the stretch of a bond to one of its atoms is too low, by up to about half where that atom is much the lighter. The layer is held still too, so the stretch of a heavy atom's bond to one of its light atoms can be several times too low. The layer's copies are spectators, and whatever the equation names is added to them. Every structure has that same count, which stay whole on the slab but are arranged anew, and its energy is taken against the layer alone, as its own search arranged it, which needn't be the lowest way. What is added can squeeze the spectators into the rest of a small cell, which can cost more than on a wide face at this coverage. Only a metal atom that is added, bare or in a complex, may bond to spectators, and not if one of its ligands is their like. Any other bond to one counts as another species, and so as another step. Whether such a layer would form, or last at a process's temperature, isn't tested here. Each reactant and product is at its lowest found, in a cell of its own with the whole layer.", "the_layer_alone_in_rev-vdW-DF2": {"copies_by_their_bonds": {"C to 1 Ir (×5)": 3}}, "search": "The learned potential PET-MAD began 18 scans and 40 guesses with the bonds half made, tried tops in 64 further arrangements of the spectators, and refined the lowest. DFT tried 3 of its lowest paths, and a lower one may exist. Moves between sites, of the spectators too, are taken to be faster than the step.", "known_errors": ["Against 15 barriers of small molecules on Ru, Rh, Ir and NiAl, derived from measurements (three are those of functionals that match molecular beams, one of them RPBE), the mean absolute error was 0.41 eV (46% of the mean size) in rev-vdW-DF2, 0.50 (55%) in r²SCAN+rVV10, 0.35 (39%) in optB88-vdW and 0.16 (18%) in RPBE. On average rev-vdW-DF2 put the 7 from the gas 0.56 eV (77%) too low, the 5 splittings on the surface 0.29 eV (31%) too low and the 3 recombinations 0.28 eV (22%) too high. In rev-vdW-DF2, 29 differences between them of over 0.2 eV (0.87 on average) were 58% off, and 86% had the right sign. So rev-vdW-DF2 missed our pass mark (0.2 eV and 25%, with differences under 50% off and 85% right in sign). RPBE met it. Trends between faces are barely tested. No measured case had a halogen, a precursor or a large ligand, or was on Mo or a silicide.", "That check is of clean faces. Among spectators only two values were checked, water's binding among O on Ru and CO's barrier to burning among O on Rh (with 0.44 of a layer, against the measured 0.5), and the mean absolute error was 0.18 eV (20% of the mean size) in rev-vdW-DF2, 0.33 (37%) in r²SCAN+rVV10, 0.18 (21%) in optB88-vdW and 0.27 (30%) in RPBE. These are too few for a pass.", "A lower arrangement may exist. A fragment that is no step's reactant has seldom had such a start.", "Of 161 random states and tops on covered faces, a search twice as long from another seed found one lower by over 0.1 eV for 29 (18%), by 1.12 eV at most, and only a higher one for 25. It found one for 1 of the 2 that had none.", "In 14 random cases with no spin in the narrower cells, VASP's r²SCAN+rVV10 gave the saddles' heights over their two ends within 0.008 eV of this program's on average (1.0% of their mean size), and 0.04 eV at worst."], "outcome": "The top is a saddle that was converged on DFT's forces, with a negative curvature along its mode. DFT relaxations from its two sides gave the structures before and after it. Those could stop at 0.05 eV/Å, so either may be a shelf and no true minimum.", "top_above_the_reactants_eV": {"covered": {"rev-vdW-DF2": 0.38, "r²SCAN+rVV10": 0.42, "optB88-vdW": 0.4, "RPBE": 0.61, "range": "0.23 eV, 51% of their mean size (0.04 eV without RPBE)"}, "clean": {"rev-vdW-DF2": 0.23, "r²SCAN+rVV10": 0.32, "optB88-vdW": 0.18, "RPBE": 0.2}}, "top_above_the_free_molecule_eV": {"covered": {"rev-vdW-DF2": -1.02, "r²SCAN+rVV10": -1.18, "optB88-vdW": -0.99, "RPBE": 0.11, "range": "1.29 eV, 156% of their mean size (0.19 eV without RPBE)", "signs": "differ, but only by RPBE's"}, "clean": {"rev-vdW-DF2": -1.5, "r²SCAN+rVV10": -1.67, "optB88-vdW": -1.46, "RPBE": -0.54}}, "top_above_the_products_eV": {"covered": {"rev-vdW-DF2": 1.29, "r²SCAN+rVV10": 1.46, "optB88-vdW": 1.28, "RPBE": 1.32, "range": "0.18 eV, 13% of their mean size (0.18 eV without RPBE)"}, "clean": {"rev-vdW-DF2": 1.4, "r²SCAN+rVV10": 1.59, "optB88-vdW": 1.36, "RPBE": 1.32}}, "reaction_energy_eV": {"covered": {"rev-vdW-DF2": -0.91, "r²SCAN+rVV10": -1.04, "optB88-vdW": -0.88, "RPBE": -0.71, "range": "0.33 eV, 37% of their mean size (0.16 eV without RPBE)", "signs": "agree"}, "clean": {"rev-vdW-DF2": -1.17, "r²SCAN+rVV10": -1.27, "optB88-vdW": -1.18, "RPBE": -1.12}}, "rise_of_the_top_from_the_clean_face_eV": {"rev-vdW-DF2": 0.48, "r²SCAN+rVV10": 0.49, "optB88-vdW": 0.47, "RPBE": 0.65, "range": "0.18 eV, 34% of their mean size (0.02 eV without RPBE)", "signs": "agree"}, "rates": {"about": "By transition-state theory, at kT/h over the highest in free energy of the top and the two sides, with no tunnelling, diffusion or count of equivalent paths. Where two fragments meet, a constant is per site, and is to be multiplied by both coverages. The adsorbate's atoms vibrate harmonically on a rigid slab, with imaginary modes and those under 50 cm⁻¹ raised to that, which understates the entropy of what is loosely bound. They leave out the layer's own vibrations and the entropy of its arrangements.", "°C": [200, 300, 400], "forward": {"rev-vdW-DF2_zero_point_change_to_the_top_eV": -0.08, "rev-vdW-DF2_prefactor_over_the_top_at_300_°C_per_s": "8.0e+11", "log10_rate_constant_per_s": {"rev-vdW-DF2": [8.7, 9.3, 9.7], "r²SCAN+rVV10": [8.3, 8.9, 9.4], "optB88-vdW": [8.5, 9.1, 9.6], "RPBE": [6.2, 7.2, 7.9], "range": [2.5, 2.1, 1.8], "range_without_RPBE": [0.4, 0.4, 0.3]}}, "backward": {"rev-vdW-DF2_zero_point_change_to_the_top_eV": -0.02, "rev-vdW-DF2_prefactor_over_the_top_at_300_°C_per_s": "1.4e+13", "log10_rate_constant_per_s": {"rev-vdW-DF2": [-0.4, 2.0, 3.7], "r²SCAN+rVV10": [-2.3, 0.4, 2.4], "optB88-vdW": [-0.3, 2.1, 3.7], "RPBE": [-0.8, 1.6, 3.4], "range": [2.0, 1.7, 1.3], "range_without_RPBE": [2.0, 1.7, 1.3]}}, "from_the_gas": {"about": "Of an ideal gas that is trapped at every collision, and then either leaves or takes this step, on 15 sites a nm². It assumes a free way to where the path begins, which may be a ready hole in the layer, so the real chance may be orders of magnitude lower.", "collisions_per_site_and_s_at_10_Pa": [14000.0, 13000.0, 12000.0], "log10_chance_per_collision_if_the_way_in_is_free": {"rev-vdW-DF2": [0.0, 0.0, 0.0], "r²SCAN+rVV10": [0.0, 0.0, 0.0], "optB88-vdW": [0.0, 0.0, 0.0], "RPBE": [-5.7, -5.4, -5.2], "range": [5.7, 5.4, 5.2], "range_without_RPBE": [0.0, 0.0, 0.0]}}}, "in_rev-vdW-DF2": {"apart": {"N2H4*": "N to 1 Ir", "NH2*": "N to 2 Ir"}, "along_the_path": {"before": {"eV_against_the_top_on_the_structures_mesh": -0.18, "parting_N1–N4_Å": 1.48, "bonded": "N to 1 Ir (×2)"}, "top": {"eV_against_the_top_on_the_structures_mesh": 0.0, "parting_N1–N4_Å": 1.81, "bonded": "N to 1 Ir (×2)"}, "after": {"eV_against_the_top_on_the_structures_mesh": -0.62, "parting_N1–N4_Å": 2.8, "bonded": "N to 1 Ir (×2)"}}, "at_the_top": {"bonds_to_the_slab_Å": {"N1–Ir(s)": [2.04], "N4–Ir(s)": [2.02]}, "own_bonds_Å": {"N1–H2": 1.03, "N1–H3": 1.03, "N1–N4": 1.81, "N4–H5": 1.03, "N4–H6": 1.03}, "bader_charge_e": 0.02, "bader_charges_e": {"N1": -0.73, "H2": 0.37, "H3": 0.36, "N4": -0.73, "H5": 0.38, "H6": 0.38}, "work_function_eV": {"the_layer_alone": 4.04, "with_it": 3.55}, "wavenumbers_cm-1": "382i 140 149 250 452 495 583 650 874 919 944 957 1410 1434 3263 3268 3389 3392", "to_the_nearest_spectators_Å": ["H3–H(l) 2.30", "H3–H(l) 2.81", "H2–H(l) 3.55"], "structure_Å": "N1 0.00 0.00 1.89; H2 0.62 0.63 2.42; H3 -0.84 -0.23 2.44; N4 0.90 -1.57 1.88; H5 1.77 -1.36 2.38; H6 0.30 -2.22 2.41; Ir(s) -0.25 0.41 -0.09; Ir(s) 1.09 -1.94 -0.10; H(l) -2.32 1.53 2.40; H(l) -3.61 -0.73 2.42; H(l) 2.72 3.49 2.48"}}, "notes": ["Some of the clean face's values are from a cell of another width."], "doubts": ["The barrier to getting through the layer from the gas has no estimate here, and may be what limits this step."], "run_times": ["a search for a fragment's layers with the learned potential PET-MAD (230 atoms): 4,885 s on 16 vCPUs (AMD EPYC).", "anneals by molecular dynamics, and relaxations with a learned potential, and not DFT (180 atoms): 146 s on one shared H100.", "relaxations with a learned potential, and not DFT (180 atoms): 1 s on one shared H100.", "rev-vdW-DF2 relaxation of a slab in our DFT code, 4 runs (180 atoms): 257 to 403 s each on 16 vCPUs (AMD EPYC, Intel Xeon).", "a run of our DFT code that needed more memory, 3 runs (180 to 186 atoms): 266 to 474 s each on 16 vCPUs (AMD EPYC, Intel Xeon).", "rev-vdW-DF2 single point on a slab in our DFT code, with a search for lower electronic states, 3 runs (180 to 186 atoms): 884 to 1,263 s each on 32 vCPUs (AMD EPYC, Intel Xeon).", "a search for a fragment's poses with the learned potential PET-MAD (156 atoms): 227 s on 16 vCPUs (AMD EPYC).", "a search for a step's saddles with the learned potential PET-MAD, 2 runs (156 to 186 atoms): 2,919 to 4,179 s each on 16 vCPUs (Intel Xeon).", "a search for a fragment's poses among spectators with the learned potential PET-MAD (186 atoms): 1,112 s on 16 vCPUs (Intel Xeon).", "rev-vdW-DF2 search for a saddle and its ends in our DFT code, with the learned potential PET-MAD choosing the steps (186 atoms): 6,241 s on 16 vCPUs (Intel Xeon).", "r²SCAN+rVV10 single point on a slab in our DFT code, with a search for lower electronic states, 2 runs (180 to 186 atoms): 771 to 1,218 s each on 16 vCPUs (AMD EPYC, Intel Xeon).", "optB88-vdW single point on a slab in our DFT code, with a search for lower electronic states, 2 runs (180 to 186 atoms): 444 to 618 s each on 16 vCPUs (Intel Xeon).", "RPBE single point on a slab in our DFT code, with a search for lower electronic states, 2 runs (180 to 186 atoms): 221 to 559 s each on 16 vCPUs (AMD EPYC, Intel Xeon).", "rev-vdW-DF2 single point on a slab in our DFT code, with a search for lower electronic states (180 atoms): 213 s on 16 vCPUs (Intel Xeon).", "rev-vdW-DF2 force constants of an adsorbate by finite differences in our DFT code (186 atoms): 1,646 s on 16 vCPUs (AMD EPYC)."]}